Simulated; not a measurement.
{"formula": "CaCo2O4", "space_group": "Pnma", "property": "doping limits", "method": {"name": "r²SCAN supercells of the charged native defects, at one k-point, corrected for their size, and set against HSE06's band edges", "program": "VASP 6.6.1, with our DFT code for the band edges and the permittivity, and pydefect 0.10.1 for the correction", "known_error": "Where two crystals' limits differed by 0.75 eV or more, the one with the lower value had reached the higher measured carrier density in 26 of 26 p-type pairs, mostly against three oxides, and 36 of 47 n-type ones, and in wide gaps the limits can be too hopeful by 0.7 eV or more."}, "notes": ["A limit is the Fermi level at which the first of these native defects costs nothing, and says nothing of whether a dopant dissolves or is shallow.", "The remaining notes are on the crystal's structure and ground state.", "A real form can lie above another if it is made at high pressure or temperature. DFT can also misrank two forms, as r²SCAN puts rutile above anatase, and hcp Co above bcc.", "The gap in r²SCAN is typically 20 to 30% too narrow, by our tests."], "structure": {"cell": {"a": 8.763, "b": 2.899, "c": 10.244}, "sites": [["Ca", "4c", 0.2385, 0.25, 0.1638], ["Co", "4c", 0.056, 0.25, 0.3883], ["Co", "4c", 0.0844, 0.25, 0.9024], ["O", "4c", 0.0804, 0.25, 0.5719], ["O", "4c", 0.3026, 0.25, 0.8453], ["O", "4c", 0.3862, 0.25, 0.5235], ["O", "4c", 0.4681, 0.25, 0.288]], "relaxed_in": "r²SCAN", "starting_structure": "a calculated one from the Materials Project"}, "values": {"host_band_gap_eV": 3.56, "p_type_limit_above_valence_band_eV": -0.96, "n_type_limit_below_conduction_band_eV": 0.95, "growth_for_these_limits": "the best for each doping", "are_only_lower_bounds": true}, "ground_state": {"method": "r²SCAN", "program": "our DFT code", "energy_above_hull_meV_per_atom": 34, "magnetic_order": "none"}, "notes_on_the_results": {"notes": ["The limits are from vacancies of Ca, Co and O; interstitial Ca, Co and O; the antisites O on Ca, O on Co, Ca on O, Co on O, Co on Ca and Ca on Co. Of the sites of O, only three were calculated. Net charges are in brackets, with any spin. With its electrons paired, each is taken at its usual charges, or, if it has none, at growing charges of both signs, up to one that is too great for it, and beyond 4 only as far as its ions' full charges lead. Unpaired electrons are tried where one of those states has a level for them. A listed state needn't be the defect's stable one anywhere in the gap, and at a high charge may include carriers that the host traps beside it. High spins are tried on an added Co atom, but seldom on those around a defect. The supercell has 112 atoms, and its images lie 10.5 Å apart. There, at one mean-value k-point, away from Γ, VASP relaxed 131 defect structures with PBEsol, and then, with r²SCAN, each defect's best at each charge that it held. A relaxation stops, often at its first step in the second functional, once it is predicted to gain under 4 meV more in the first or 8 meV in the second, and that gain is counted. One that runs out of steps may have up to 50 meV left. The size correction (after Kumagai and Oba) uses a static permittivity of 11.4 to 11.6 by axis.", "Aligned by the mean electrostatic potential, HSE06's valence-band top lies 1.53 eV below r²SCAN's, and its conduction-band bottom 0.79 eV above r²SCAN's, whose gap is 1.23 eV with the supercell's settings. HSE06 may make the gap of a non-magnetic compound of Co far too wide, as it does that of pyrite, FeS₂, by over 1 eV, and the limits then too deep. The chemical potentials are bounded by the crystal's competing phases, calculated in our DFT code with r²SCAN at 0 K, and by O₂ at 1000 K and 1 bar, with free energies from CODATA and the NIST-JANAF tables. Any lower form of its own formula is ignored.", "p-type limit: −0.96 eV, counted from the valence-band top into the gap, and so inside the band. Only with the Fermi level there would interstitial Co (2+, spin 5/2) cost nothing. This is in the growth that favours p-type doping most, with chemical potentials, counted from the elements at 0 K, of −4.88 eV for Ca, −1.13 eV for Co and −1.55 eV for O, in equilibrium with solid CaO from the Materials Project and solid Ca₂Co₅O₁₀ (structure by analogy). The limit depends on how stable solid Ca₂Co₅O₁₀ really is, for which only a predicted structure was used.", "In that growth, with the Fermi level at the valence-band top, the formation energies, in the order in which the donors would pin it, are 1.91 eV for interstitial Co (2+, spin 5/2), 1.03 eV for Co on Ca (+), 4.69 eV for interstitial Ca (2+), 4.84 eV for Co on O (2+, spin 3/2), 6.78 eV for Ca on O (2+), 3.80 eV for interstitial Co (+, spin 2), 4.54 eV for Co on O (+, spin 1), 6.29 eV for interstitial Ca (+, spin 1/2) and 8.15 eV for Ca on O (+, spin 3/2). Where a defect costs more at a greater charge, by these energies it never takes that charge with the Fermi level in the gap. Interstitial Co (2+, spin 5/2) has 4 O at 1.83 to 1.95 Å and 1 Co at 2.10 Å.", "n-type limit: 0.95 eV, counted from the conduction-band bottom into the gap. With the Fermi level there, the Ca vacancy (2−) costs nothing. This is in the growth that favours n-type doping most, with chemical potentials, counted from the elements at 0 K, of −4.78 eV for Ca, −0.97 eV for Co and −1.66 eV for O, in equilibrium with solid CaO from the Materials Project and solid Co₃O₄ from the Materials Project.", "In that growth, with the Fermi level at the conduction-band bottom, the formation energies, in the order in which the acceptors would pin it, are −1.91 eV for the Ca vacancy (2−), −0.48 eV for the Ca vacancy (−, spin 1/2), −0.91 eV for the Co vacancy (3−), 0.08 eV for the Co vacancy (2−, spin 1/2), 0.54 eV for Ca on Co (−), 1.10 eV for O on Ca (2−), 3.38 eV for O on Co (3−), 4.06 eV for interstitial O (2−, spin 1), 4.15 eV for O on Co (2−, spin 1/2), 2.52 eV for O on Ca (−, spin 1/2), 5.01 eV for interstitial O (−, spin 1/2), 5.35 eV for O on Co (−, spin 1), 5.55 eV for Co on O (−, spin 2) and 11.29 eV for Ca on O (2−). Around the Ca vacancy (2−), its 8 nearest O (at first 2.32 to 2.42 Å away) move about 0.05 Å outwards, and its nearest Co (at first 2.80 Å away) moves about 0.05 Å inwards.", "The O vacancy (2+), the O vacancy (+), interstitial Co (3+), O on Ca (2+), O on Ca (+), O on Co (+), Ca on O (4+), Ca on O (3+) and Co on O (3+) are left out, since each doesn't hold that charge here, and takes electrons from the valence band or from distant atoms. O on Ca (4−), O on Ca (3−), O on Co (5−), O on Co (4−), Ca on O (4−), Ca on O (−), Ca on O (3−), Co on O (3−) and Co on O (2−) are left out, since each doesn't hold that charge here, and gives electrons to the conduction band or to distant atoms. Whether a defect holds a charge was tested only in PBEsol or r²SCAN, so a state that is left out might be held with the Fermi level between r²SCAN's band edge and HSE06's. The p-type limit lies beyond r²SCAN's own band edge, so such a state could pin the Fermi level sooner. One of the runs for interstitial Co (+, spin 2) gave no usable energy, so a cheaper form may have been missed. A hole or an electron in a wide orbital that is made of a band's own states is taken to move with that band's edge from r²SCAN to HSE06. The formation energies above include that change, which is 1.53 eV for Co on O (2+, spin 3/2) and 1.58 eV for Ca on O (2−). Far inside a band, a charge state that wasn't calculated can form first. So may one that the defect doesn't hold at the band's edge. Such a limit can therefore be too hopeful, by up to about 1 eV.", "A separate study of the O vacancy found a state at a charge of +1 that isn't counted here. In the same growth it would put the p-type limit at −0.61 eV, so the one that is given may be too hopeful.", "The remaining notes are on the crystal's structure and ground state.", "The crystal lies 34 meV per atom above another structure of this formula, one from the Materials Project in space group Pmmn."]}, "run_times": {"this_property": ["Our DFT code, r²SCAN single point (28 atoms, 40 k-points): 13 s on 4 vCPUs (AMD EPYC).", "Our DFT code, HSE06 single point with band energies (28 atoms, 81 k-points, bands at 4 k-points): 5.1 min on 16 vCPUs (AMD EPYC).", "Our DFT code, r²SCAN single point with band energies (28 atoms, 108 k-points, bands at 4 k-points): 30 s on 4 vCPUs (AMD EPYC).", "Our DFT code, r²SCAN DFPT Γ-point phonons, permittivity and Born charges with their ground state (28 atoms, 108 k-points, further k-points of its own for the field's response): 1.9 min on 16 vCPUs (AMD EPYC).", "pydefect, finite-size charge corrections, 164 runs: 2 to 4 s each on 4 vCPUs, summing to 7.8 min.", "Its runs, timed or not, include those on the perfect crystal, and any on an element, but not those behind its hull of competing phases."]}}